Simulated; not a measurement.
{"formula": "ZrRuSi", "space_group": "P-62m", "property": "surface energy and work function", "of": {"face": "(1 0 -1 0)", "termination": "Zr, with Si at 0.47 Å beneath it as cut"}, "method": {"name": "r²SCAN on a slab", "program": "dft", "known_error": "In our r²SCAN tests, work functions were 0.2 eV too low on average and up to 0.7 (37 faces of 16 crystals), and five elements' mean surface energies within 21% of measurement; compounds' are untested."}, "notes": ["The surface stress is rough: in our test on one face of a metal, it went from 0.8 to 1.9 N/m with the mesh and the thickness.", "The cut breaks 16.2 Zr–Ru (2.93 Å), 16.2 Zr–Si (2.73 Å), 16.2 Zr–Zr (3.48 Å) and 8.1 Ru–Si (2.58 Å) bonds per nm², for the two new faces together.", "The slab is bare and stoichiometric. A learned potential (PET-OMat) chose its cut and starting positions, from which r²SCAN relaxed it. A reconstruction may have been missed, and no other thickness was tried.", "The remaining notes are on the crystal's structure and ground state.", "A real form can lie above another if it is made at high pressure or temperature. DFT can also misrank two forms, as r²SCAN puts rutile above anatase, and hcp Co above bcc."], "caution": "Some of these results are doubtful; see the notes after them.", "structure": {"cell": {"a": 6.681, "c": 3.694}, "sites": [["Zr", "3f", 0.4146, 0, 0], ["Ru", "3g", 0.7559, 0, 0.5], ["Si", "1a", 0, 0, 0], ["Si", "2d", "1/3", "2/3", 0.5]], "relaxed_in": "r²SCAN", "starting_structure": "a measured one from the Crystallography Open Database", "slab": {"atoms": 27, "thickness_A": 17.4, "surface_cell": {"a": 3.69, "b": 6.68, "gamma": 90.0}}}, "values": {"surface_energy_J_per_m2": 2.64, "work_function_eV": 3.79, "tensile_surface_stress_averaged_over_directions_N_per_m": 4.0, "outer_atoms_move_out_from_slab_middle_A": {"Zr": -0.16}}, "ground_state": {"method": "r²SCAN", "program": "dft", "energy_above_hull_meV_per_atom": 10, "magnetic_order": "none"}, "notes_on_the_results": {"notes": ["The final run, on a finer mesh than the relaxation's, leaves forces of up to 0.08 eV/Å, so the moves are rough.", "The remaining notes are on the crystal's structure and ground state.", "The crystal lies 10 meV per atom above another structure of this formula, one built by analogy with a form of HfRuSi, in space group Ima2."]}, "run_times": {"this_property": ["The learned potential PET-OMat, first guess at the structure, which DFT may not use (9 atoms): 9 s on 4 vCPUs (AMD EPYC).", "The learned potential PET-OMat, screening and relaxations of candidate slabs, 3 runs (at most 112 atoms): from 26 s (1 face) to 3.0 min (11 faces) on 16 vCPUs, summing to 4.5 min.", "r²SCAN relaxation in a fixed cell, 3 runs (cell with vacuum): from 27 s (27 atoms, 36 k-points, 5 steps) to 79 s (45 atoms, 25 k-points, 6 steps) on 16 vCPUs (AMD EPYC), summing to 2.8 min.", "r²SCAN single point, 3 runs (cell with vacuum): from 24 s (27 atoms, 81 k-points) to 63 s (45 atoms, 64 k-points) on 16 vCPUs (AMD EPYC), summing to 2.4 min.", "r²SCAN single point, 3 runs (9 atoms): from 28 s (1,458 k-points) to 2.9 min (1,728 k-points) on 4 vCPUs, summing to 4.6 min.", "Together these used 2.9 vCPU-hours.", "These runs were for 3 cuts of its faces together."]}}